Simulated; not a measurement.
{"formula": "Ca3Ir4Ge4", "space_group": "I-43m", "property": "phonon-limited electrical resistivity", "method": {"name": "Harmonic phonons and their coupling to the electrons by linear response in r²SCAN, without spin–orbit coupling, and then the Boltzmann equation, whose result our own script scales to the converged plasma energy", "program": "dft", "known_error": "In our tests it gave 0.35 to 1.6 times the measured resistivities of 37 compounds, and typically 0.85 times."}, "notes": ["The mesh of phonons stands for a supercell 13 Å wide. The electrons' smearing of 0.4 eV, with which the phonons were calculated, can hide a weak charge-density wave. For the sums over the Fermi surface, the phonons and their coupling were interpolated onto a much denser mesh.", "In our tests on 20 superconductors, λ in r²SCAN was typically 1.5 times the value inferred from experiment."], "caution": "Some of these results are doubtful; see the notes after them.", "structure": {"cell": {"a": 7.582}, "sites": [["Ca", "6b", 0, 0.5, 0.5], ["Ir", "8c", 0.1345, 0.1345, 0.1345], ["Ge", "8c", 0.3131, 0.3131, 0.3131]], "relaxed_in": "r²SCAN", "starting_structure": "a calculated one from the Materials Project"}, "values": {"resistivity_300K_microohm_cm": 180, "resistivity_rise_300K_percent_per_K": 0.36, "resistivity_77K_microohm_cm": 32, "resistivity_of_8nm_wire_along_best_of_three_axes_300K_microohm_cm": 220, "current_weighted_mean_free_path_300K_nm": 2.9, "drude_lifetime_300K_fs": 6.2, "electronic_thermal_conductivity_by_wiedemann_franz_300K_W_per_m_K": 4.1, "plasma_energy_eV": 2.1, "root_mean_square_fermi_speed_1e6_m_per_s": 0.21, "states_of_both_spins_at_fermi_level_per_eV_per_atom": 0.75, "electron_phonon_coupling_lambda": 0.79, "transport_electron_phonon_coupling": 0.84, "phonon_energy_below_which_half_of_the_transport_coupling_lies_meV": 14, "phonon_energy_below_which_half_of_the_resistivity_at_77K_lies_meV": 11}, "measured": ["Measured: resistivity 400 μΩ cm (polycrystal, 300 K, four-probe)."], "ground_state": {"method": "r²SCAN", "program": "dft", "energy_above_hull_meV_per_atom": 0, "magnetic_order": "none"}, "notes_on_the_results": {"notes": ["The density of states is averaged over much less than 0.1 eV, and a mean over that range differs from it.", "In μΩ cm, the resistivity is 1207 times the transport coupling, λ_tr, over the square of the plasma energy in eV, times 0.97 for how fully 300 K excites the phonons, and times 0.81 for the rest: the current favours the states that scatter least, and the bands change within kT of the Fermi level. The rise with temperature and the value at 77 K are by Ziman's formula, which at 77 K lay 10 to 80% above the full Boltzmann equation in our tests.", "The mean free path is so short that a real crystal's resistivity would begin to saturate, below the value given. The wire is a square one along an edge of the cubic cell, whose walls scatter every electron diffusely. Wires in other directions may differ: in our two tests on cubic metals, they gave up to 7% more in NiAl, and about twice as much in ReO₃.", "The mean free path isn't scaled to the converged plasma energy, and its convergence with the mesh for the Fermi surface wasn't checked. With an eighth of the points on the mesh for the Fermi surface, the resistivity comes out 7% higher, and the wire's differs by 2%. That is usually mostly the coarser mesh's own error, and no error bar. The full mesh's density of states is within 3% of the converged one. The phonons' own mesh wasn't refined.", "The Fermi level lies on a narrow peak, where the density of states is 69% above its mean over about 0.2 eV either way. The smeared phonons don't feel that peak, and scattering would wash it out, so λ may be too high. Spin–orbit coupling is left out, which may matter with Ir."]}, "run_times": {"this_property": ["r²SCAN single point, 2 runs (11 atoms): 11 s (4×4×4 k-mesh) and 19 s (8×8×8 k-mesh) on 4 vCPUs (AMD EPYC).", "r²SCAN relaxation (11 atoms, 6×6×6 k-mesh, 3 steps): 17 s on 4 vCPUs (AMD EPYC).", "r²SCAN DFPT electron–phonon coupling with its ground state, Boltzmann resistivity and Eliashberg equations (11 atoms, 6×6×6 k-mesh, 2×2×2 q-mesh, 14×14×14 fine k- and q-mesh): 23 min on 60 vCPUs (Intel Xeon).", "Together these used 23 vCPU-hours."]}}